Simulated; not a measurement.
{"material": "P-42₁c Pd₄S(001) on Pnma NiSi(001)", "family": "joints between two conductors", "design": {"substrate": "NiSi", "film": "Pd4S", "fit": 1}, "method": "One abrupt interface between two stoichiometric slabs in vacuum, at 0 K, with the film strained to the substrate. Indices are on the axes of each space group's standard setting. Each crystal was relaxed beforehand in r²SCAN+rVV10 in VASP. The learned potential PET-MAD ranked its faces and endings, and with D3 chose the arrangement, and but for magnetic metals and some other magnets set the film's thinning and inner displacements and each slab's far face, which DFT holds as they are. r²SCAN+rVV10 in our DFT code (PAW, 480 eV, dipole correction) relaxed up to 6 Å on each side of the interface, and the same atoms of each slab alone, for up to three pairs of endings. The values are those of the pair with the highest work of separation less the cost of its two cuts, which is the potential's less what the bare slabs gain in DFT.", "check_against_measurements": {"summary": "The works were compared with published values for 30 pairs. The 6 pairs of solid elements, whose values rest on estimated surface energies, were 0.27 J/m² off (root mean square), but the 24 of a metal on a carbide, nitride or boride, mostly measured as liquid drops and then raised by 28% (the median by which the solid metals' calculated surface energies exceed their liquids' measured surface tensions), were 1.3 J/m² too high on average, and their differences hardly beat predicting none (1.15 against 1.26 J/m²). The work functions of 41 faces, nearly all of elements, were 0.31 eV off, and 0.11 eV too low on average. Works between other compounds, and the distance, are unchecked. About a fifth of the library was added after this comparison: most of its magnets, ordered alloys and semimetals, every crystal of over 24 atoms, and those with Pr, Nd or a noble gas.", "properties": {"work of separation": {"bar": "missed, with an error in a change of 1.18 J/m², against a bar of 0.45 and 1.44 for predicting no change", "least_change_taken_as_resolved": "1.45 J/m²"}, "contact potential": {"bar": "missed, with an error in a change of 0.41 eV, against a bar of 0.30 and 0.82 for predicting no change", "least_change_taken_as_resolved": "0.45 eV"}}}, "warnings": ["Nothing tests how far the two crystals would react in time, or whether this interface could be grown. Other faces, endings or oxygen contents can give very different values."], "caution": "Some of these results are doubtful; see the notes after them.", "substrate": {"formula": "NiSi", "space_group": "Pnma", "lattice_lengths_A": [5.109, 3.329, 5.567], "face": "(001)", "cells_in_the_ending": 1, "outer_planes_before_relaxing": "Si, Ni at 0.6 Å, Ni at 1.3 Å, Si at 1.9 Å", "on_the_relaxed_bare_face": "each element's outermost atom lies at a depth of 0.0 Å for Si and 1.0 Å for Ni", "bare_work_function_eV": 4.58}, "film": {"formula": "Pd4S", "space_group": "P-42_1c", "lattice_lengths_A": [5.136, 5.136, 5.599], "face": "(001)", "cells_in_the_ending": 1, "outer_planes_before_relaxing": "Pd₂, Pd₂ at 1.0 Å, S at 1.9 Å, Pd₂ at 2.8 Å", "on_the_relaxed_bare_face": "each element's outermost atom lies at a depth of 0.0 Å for Pd and 1.7 Å for S", "note": "The lattice lengths are the unstrained crystal's, and the bare levels the strained film's.", "bare_work_function_eV": 4.7}, "fit": "2 cells of Pd₄S(001) on 3 of NiSi(001), with [010] along [100], in 51.0 Å² and 110 atoms; the film is strained by −0.5% and −2.8% in the plane and +2.6% along its normal", "values": {"work_of_separation_J_per_m2": 4.27, "shortest_distance_across_A": 2.27, "contact_potential_eV": 0.11}, "standard_errors": {}, "definitions": {"work_of_separation_J_per_m2": "The energy to part the interface into two relaxed slabs, with the film still strained.", "shortest_distance_across_A": "The shortest distance between an atom of the substrate and one of the film.", "contact_potential_eV": "The film's work function less the substrate's, on the bare faces that join."}, "search": ["the learned potential PET-MAD, with D3's dispersion, relaxed 30 placings of 3 pairs of endings, and has a work of separation of 4.44 J/m² for this one", "NiSi ends, before relaxing and in one cell of its face, in Si, Ni at 0.6 Å, Ni at 1.3 Å, Si at 1.9 Å", "Pd₄S ends, before relaxing and in one cell of its face, in Pd₂, Pd₂ at 1.0 Å, S at 1.9 Å, Pd₂ at 2.8 Å"], "other_endings": ["in the same DFT with Pd₄S ending in Pd₂, S at 0.9 Å, Pd₂ at 1.8 Å, Pd₂ at 2.8 Å, which ranks 0.79 J/m² behind: contact potential +0.38 eV and work of separation 3.56 J/m², with a bare work function of 4.96 eV for Pd₄S and Pd–Si nearest across (its joined cell's furthest atom, of Pd, moved 1.75 Å; less sure, for a rearranged joined cell, a rearranged bare slab and the start of a reaction or of mixing)", "in the same DFT with Pd₄S ending in S, Pd₂ at 0.9 Å, Pd₂ at 1.9 Å, S at 2.8 Å, which ranks 1.32 J/m² behind: contact potential +0.73 eV and work of separation 2.94 J/m², with a bare work function of 5.31 eV for Pd₄S and Pd–Si nearest across (its joined cell's furthest atom, of Pd, moved 1.66 Å; less sure, for a rearranged joined cell, a rearranged bare slab and the start of a reaction or of mixing)"], "bonding": "shortest distance across 2.27 Å (Pd–Si, the film's atom first); contacts within 1.17 times their covalent radii and 0.7 Å of both atoms' shortest: Pd–Si 21.6 per nm² at 2.27–2.87 Å, Pd–Ni 25.5 per nm² at 2.58–2.94 Å", "structure": {"cell_A": [[0.0, 5.109, 0.0], [-9.986, 0.0, 0.0], [0.0, 0.0, 40.32]], "symbols": "Si Ni Ni Si Si Ni Ni Si Si Ni Ni Si Si Ni Ni Si Si Ni Ni Si Si Ni Ni Si Si Ni Ni Si Si Ni Ni Si Si Ni Ni Si Si Ni Ni Si Si Ni Ni Si Si Ni Ni Si Si Ni Ni Si Si Ni Ni Si Si Ni Ni Si S Pd Pd Pd Pd S Pd Pd Pd Pd S Pd Pd Pd Pd S Pd Pd Pd Pd S Pd Pd Pd Pd S Pd Pd Pd Pd S Pd Pd Pd Pd S Pd Pd Pd Pd S Pd Pd Pd Pd S Pd Pd Pd Pd", "substrate_atoms": 60, "positions_from_the_learned_potential_A": [[-4.16, 0.94, 6.57], [-5.83, 2.42, 6.99], [-5.82, 5.02, 7.65], [-4.16, 3.46, 8.13], [-5.82, 1.61, 9.14], [-4.16, 0.02, 9.7], [-4.16, 2.6, 10.36], [-5.82, 4.19, 10.96], [-4.16, 0.91, 11.87], [-5.82, 2.51, 12.46], [-5.82, 5.07, 13.14], [-4.16, 3.47, 13.73], [-5.79, 1.63, 14.65], [-4.12, 0.04, 15.28], [-4.15, 2.6, 15.94], [-5.83, 4.18, 16.48], [-4.22, 1.0, 17.55], [-5.99, 2.52, 18.0], [-5.93, 5.07, 18.59], [-4.37, 3.55, 19.27], [-0.83, 0.94, 6.57], [-2.5, 2.42, 6.99], [-2.5, 5.02, 7.65], [-0.83, 3.46, 8.13], [-2.5, 1.61, 9.14], [-0.83, 0.02, 9.7], [-0.83, 2.6, 10.36], [-2.5, 4.19, 10.96], [-0.83, 0.91, 11.87], [-2.5, 2.51, 12.46], [-2.5, 5.07, 13.14], [-0.83, 3.47, 13.73], [-2.5, 1.64, 14.66], [-0.87, 0.03, 15.3], [-0.85, 2.59, 15.95], [-2.51, 4.19, 16.62], [-0.81, 0.95, 17.53], [-2.48, 2.53, 18.13], [-2.56, 5.08, 18.73], [-0.66, 3.69, 19.29], [-7.49, 0.94, 6.57], [-9.15, 2.42, 6.99], [-9.15, 5.02, 7.65], [-7.49, 3.46, 8.13], [-9.15, 1.61, 9.14], [-7.49, 0.02, 9.7], [-7.49, 2.6, 10.36], [-9.15, 4.19, 10.96], [-7.49, 0.91, 11.87], [-9.15, 2.51, 12.46], [-9.15, 5.07, 13.14], [-7.49, 3.47, 13.73], [-9.19, 1.63, 14.65], [-7.5, 0.05, 15.16], [-7.49, 2.62, 15.85], [-9.15, 4.16, 16.49], [-7.48, 0.88, 17.22], [-9.03, 2.51, 18.04], [-9.0, 5.06, 18.58], [-7.52, 1.44, 19.58], [-6.89, 4.72, 33.75], [-8.67, 0.77, 32.94], [-5.11, 3.55, 32.93], [-7.65, 3.31, 32.02], [-6.13, 1.01, 32.01], [-9.39, 2.16, 30.98], [-5.59, 3.98, 30.15], [-8.2, 0.33, 30.15], [-5.72, 1.41, 29.08], [-8.07, 2.91, 29.08], [-6.9, 4.71, 28.22], [-8.64, 0.79, 27.32], [-5.15, 3.52, 27.31], [-7.64, 3.35, 26.23], [-6.15, 0.96, 26.23], [-9.36, 2.11, 25.4], [-5.56, 3.94, 24.46], [-8.22, 0.36, 24.44], [-5.59, 1.43, 23.16], [-8.02, 2.88, 23.42], [-6.91, 4.71, 22.64], [-8.46, 0.97, 21.58], [-5.0, 4.13, 21.55], [-7.5, 3.68, 20.23], [-5.31, 1.66, 20.44], [-1.89, 4.72, 33.75], [-3.68, 0.77, 32.94], [-0.12, 3.55, 32.93], [-2.66, 3.31, 32.02], [-1.14, 1.01, 32.01], [-4.39, 2.16, 30.98], [-0.6, 3.98, 30.15], [-3.2, 0.33, 30.15], [-0.73, 1.41, 29.08], [-3.08, 2.91, 29.08], [-1.9, 4.71, 28.22], [-3.65, 0.79, 27.32], [-0.15, 3.52, 27.31], [-2.65, 3.35, 26.23], [-1.16, 0.96, 26.23], [-4.38, 2.13, 25.35], [-0.53, 3.9, 24.51], [-3.2, 0.33, 24.42], [-0.69, 1.43, 23.2], [-3.15, 2.85, 23.37], [-1.78, 4.57, 22.72], [-2.96, 0.83, 21.42], [-9.91, 3.72, 21.55], [-2.55, 3.32, 20.7], [-0.65, 1.36, 20.0]], "relaxed_positions_A": [[-4.16, 0.94, 6.57], [-5.83, 2.42, 6.99], [-5.82, 5.02, 7.65], [-4.16, 3.46, 8.13], [-5.82, 1.61, 9.14], [-4.16, 0.02, 9.7], [-4.16, 2.6, 10.36], [-5.82, 4.19, 10.96], [-4.16, 0.91, 11.87], [-5.82, 2.51, 12.46], [-5.82, 5.07, 13.14], [-4.16, 3.47, 13.73], [-5.79, 1.63, 14.66], [-4.12, 0.03, 15.28], [-4.17, 2.59, 15.96], [-5.83, 4.19, 16.52], [-4.22, 1.02, 17.62], [-6.02, 2.52, 18.02], [-5.94, 5.06, 18.63], [-4.36, 3.55, 19.26], [-0.83, 0.94, 6.57], [-2.5, 2.42, 6.99], [-2.5, 5.02, 7.65], [-0.83, 3.46, 8.13], [-2.5, 1.61, 9.14], [-0.83, 0.02, 9.7], [-0.83, 2.6, 10.36], [-2.5, 4.19, 10.96], [-0.83, 0.91, 11.87], [-2.5, 2.51, 12.46], [-2.5, 5.07, 13.14], [-0.83, 3.47, 13.73], [-2.5, 1.65, 14.68], [-0.88, 0.03, 15.29], [-0.82, 2.59, 15.95], [-2.5, 4.2, 16.63], [-0.8, 0.96, 17.56], [-2.47, 2.54, 18.11], [-2.55, 5.07, 18.72], [-0.66, 3.66, 19.31], [-7.49, 0.94, 6.57], [-9.15, 2.42, 6.99], [-9.15, 5.02, 7.65], [-7.49, 3.46, 8.13], [-9.15, 1.61, 9.14], [-7.49, 0.02, 9.7], [-7.49, 2.6, 10.36], [-9.15, 4.19, 10.96], [-7.49, 0.91, 11.87], [-9.15, 2.51, 12.46], [-9.15, 5.07, 13.14], [-7.49, 3.47, 13.73], [-9.18, 1.63, 14.66], [-7.49, 0.04, 15.17], [-7.49, 2.62, 15.87], [-9.15, 4.17, 16.52], [-7.48, 0.88, 17.25], [-9.0, 2.51, 18.07], [-9.0, 5.06, 18.62], [-7.51, 1.43, 19.64], [-6.86, 4.72, 33.77], [-8.65, 0.77, 32.96], [-5.08, 3.54, 32.95], [-7.63, 3.31, 32.04], [-6.11, 1.0, 32.03], [-9.36, 2.16, 31.0], [-5.56, 3.98, 30.17], [-8.17, 0.33, 30.17], [-5.69, 1.4, 29.1], [-8.04, 2.9, 29.11], [-6.87, 4.71, 28.25], [-8.62, 0.78, 27.34], [-5.12, 3.51, 27.34], [-7.62, 3.35, 26.25], [-6.12, 0.96, 26.25], [-9.33, 2.1, 25.39], [-5.55, 3.95, 24.46], [-8.16, 0.36, 24.47], [-5.58, 1.42, 23.19], [-7.99, 2.87, 23.41], [-6.93, 4.72, 22.61], [-8.57, 0.93, 21.59], [-5.02, 4.16, 21.53], [-7.54, 3.67, 20.26], [-5.3, 1.7, 20.46], [-1.87, 4.72, 33.77], [-3.65, 0.77, 32.96], [-0.09, 3.54, 32.95], [-2.63, 3.31, 32.04], [-1.11, 1.0, 32.03], [-4.37, 2.16, 31.0], [-0.57, 3.98, 30.17], [-3.18, 0.33, 30.17], [-0.7, 1.4, 29.1], [-3.05, 2.9, 29.11], [-1.88, 4.71, 28.25], [-3.62, 0.78, 27.34], [-0.13, 3.51, 27.34], [-2.62, 3.35, 26.25], [-1.13, 0.96, 26.25], [-4.37, 2.14, 25.35], [-0.49, 3.94, 24.55], [-3.2, 0.33, 24.46], [-0.67, 1.43, 23.34], [-3.12, 2.88, 23.39], [-1.73, 4.58, 22.74], [-2.97, 0.81, 21.47], [-9.94, 3.58, 21.59], [-2.56, 3.3, 20.7], [-0.7, 1.34, 19.99]], "largest_force_eV_per_A": 0.013}, "notes_on_the_results": {"warnings": ["The joined cell has rearranged, moving an atom of Si in NiSi by 2.1 Å, and another search could end elsewhere.", "Alone, the slab of NiSi has rearranged, moving an atom of Si by 2.0 Å, much as in the joined cell. Its bare levels are that slab's, and the work is measured against it."]}, "run_times": ["structure search with the learned potential PET-MAD and D3 (110 atoms): 253 s on 16 vCPUs (AMD EPYC).", "r²SCAN+rVV10 relaxation of a slab in our DFT code, 7 runs (50 to 110 atoms): 77 to 254 s each on 16 vCPUs (AMD EPYC, Intel Xeon).", "r²SCAN+rVV10 single point of a slab in our DFT code, 7 runs (50 to 110 atoms): 46 to 430 s each on 16 vCPUs (AMD EPYC, Intel Xeon)."]}